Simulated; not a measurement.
{"formula": "C28H16Cu2FeN12", "space_group": "P-1", "property": "point defect", "of": {"defect": "Si on N's site", "site": ["N", "2i", 0.1166, 0.0879, 0.8591]}, "method": {"name": "HSE06 supercell at one k-point, with the atoms held where r²SCAN+rVV10 left them after a search in PBEsol, and corrected for its size", "program": "VASP 6.6.1, with our DFT code for the band gap and the permittivities, and pydefect 0.10.1 for the correction"}, "notes": ["Charges from +1 to −1 were calculated, in a supercell of 118 atoms whose images lie 9.3 Å apart. There, at one mean-value k-point, away from Γ, VASP relaxed twelve defect structures with PBEsol, and then, with r²SCAN+rVV10, the best at each charge that the defect held. A relaxation stops, often at its first step in the second functional, once it is predicted to gain under 4 meV more in the first or 8 meV in the second, and that gain is counted. One that runs out of steps may have up to 50 meV left. The size correction (after Kumagai and Oba) uses a static permittivity of 3.6 to 4.7 by axis. Of three sites it is on the one that is lowest at a charge of −1, by 1.17 and 2.70 eV in PBEsol. Its other charges were started only there, and on another site its levels may differ. Of the six sites that N has, only three were calculated.", "Only the nearest neighbours are listed, so longer bonds may be left out.", "HSE06 may make the gap of a non-magnetic compound of Fe far too wide, as it does pyrite's by over 1 eV, so levels may lie nearer one edge or both than is given.", "The remaining notes are on the crystal's structure and ground state.", "The gap in r²SCAN+rVV10 is typically 20 to 30% too narrow, by our tests."], "values": {"host_band_gap_eV": 2.72, "stable_charges": [0, -1], "transition_levels": [{"charges": "0/-1", "above_valence_band_eV": 1.71, "below_conduction_band_eV": 1.01}]}, "structure": {"cell": {"a": 6.69, "b": 7.605, "c": 13.37, "alpha": 75.41, "beta": 84.65, "gamma": 80.38}, "sites": [["Fe", "1a", 0, 0, 0], ["Cu", "2i", 0.4348, 0.398, 0.082], ["C", "2i", 0.0087, 0.8386, 0.2177], ["C", "2i", 0.0361, 0.6034, 0.7638], ["C", "2i", 0.0604, 0.2433, 0.6825], ["C", "2i", 0.0617, 0.7098, 0.6646], ["C", "2i", 0.0892, 0.6588, 0.3881], ["C", "2i", 0.1902, 0.5702, 0.8314], ["C", "2i", 0.2449, 0.7796, 0.6368], ["C", "2i", 0.2688, 0.242, 0.6592], ["C", "2i", 0.2742, 0.8943, 0.5364], ["C", "2i", 0.275, 0.2205, 0.0748], ["C", "2i", 0.3149, 0.651, 0.0364], ["C", "2i", 0.3172, 0.0879, 0.8375], ["C", "2i", 0.3939, 0.7401, 0.7091], ["C", "2i", 0.3969, 0.1599, 0.7389], ["N", "2i", 0.1166, 0.0879, 0.8591], ["N", "2i", 0.1721, 0.1294, 0.0511], ["N", "2i", 0.1988, 0.7872, 0.0223], ["N", "2i", 0.2175, 0.5731, 0.4399], ["N", "2i", 0.2918, 0.9892, 0.4547], ["N", "2i", 0.3662, 0.6381, 0.8052], ["H", "2i", 0.0557, 0.259, 0.3902], ["H", "2i", 0.1034, 0.4526, 0.2094], ["H", "2i", 0.1686, 0.8395, 0.1974], ["H", "2i", 0.1736, 0.4882, 0.9099], ["H", "2i", 0.3256, 0.3065, 0.5825], ["H", "2i", 0.4137, 0.0283, 0.9017], ["H", "2i", 0.4405, 0.8478, 0.2754], ["H", "2i", 0.4641, 0.2055, 0.3108]], "relaxed_in": "r²SCAN+rVV10", "starting_structure": "a measured one from the Crystallography Open Database"}, "ground_state": {"method": "r²SCAN+rVV10", "program": "our DFT code", "energy_above_hull_meV_per_atom": 283, "magnetic_order": "none"}, "notes_on_the_results": {"notes": ["VASP then ran HSE06 on two of the defect's structures and on the perfect cell, with the atoms held. Those are the states that were stable in r²SCAN or might become so, and the hybrid hasn't tested any other charge. The valence-band top is the perfect cell's highest level, moved by r²SCAN's step from its k-point to the true top, and the gap of 2.7 eV is HSE06's by our DFT code.", "As the Fermi level rises through the gap, the defect's charge goes from 0 to −1. (0/−1) lies 1.71 eV above the valence-band top and 1.01 eV below the conduction-band bottom. No positive state was found to be stable in the gap.", "Counting from the valence-band top, the study from r²SCAN+rVV10's energies, in the same gap, has (0/−1) at 1.43 eV.", "At a charge of −1, it has 2 C at 1.78 Å, where N had 2 C at 1.34 Å, and 2 H atoms have moved 0.8 to 0.9 Å off their sites. At a charge of 0, with one unpaired electron and 84% of the atoms' spin on one Fe, it has 2 C at 1.77 Å, where N had 2 C at 1.34 Å, and 2 H atoms have moved 0.8 to 0.9 Å off their sites.", "The remaining notes are on the crystal's structure and ground state.", "Its volume ends 6% smaller than in the measured structure from which it began. The calculation leaves out thermal and zero-point expansion."], "on_the_method": {"known_error": "Only two deep acceptors' levels were checked, which were 0.06 and 0.13 eV deeper than measured."}}, "run_times": {"this_property": ["Our DFT code, r²SCAN single point, 2 runs (59 atoms): 10 s (18 k-points) and 24 s (80 k-points) on 16 vCPUs (AMD EPYC).", "Our DFT code, r²SCAN single point with band energies, 4 runs (59 atoms): from 16 s (18 k-points, bands at 15 k-points) to 33 s (18 k-points, bands at 88 k-points) on 16 vCPUs (AMD EPYC), summing to 95 s.", "Our DFT code, HSE06 single point with band energies (59 atoms, 18 k-points, bands at 6 k-points): 7.2 min on 32 vCPUs (AMD EPYC).", "Our DFT code, r²SCAN DFPT Γ-point phonons, permittivity and Born charges with their ground state (59 atoms, 40 k-points, further k-points of its own for the field's response): 7.5 min on 16 vCPUs (Intel Xeon).", "pydefect, finite-size charge corrections, 12 runs: 2 to 4 s each on 4 vCPUs, summing to 36 s.", "Its runs, timed or not, include those on the perfect crystal, and the semilocal search for the defect's structures."]}}